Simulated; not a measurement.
{"formula": "Co3Sn7", "space_group": "Im-3m", "property": "Mössbauer parameters", "of": {"nucleus": "119Sn"}, "method": {"name": "r²SCAN", "program": "dft", "known_error": "In our tests its isomer shifts missed 27 measured ones by 0.12 mm/s on average, and its splittings were typically a quarter off, and too large for tin(II)."}, "notes": ["The parameters are for atoms at rest. Velocities are for the γ ray of 23.87 keV. The splitting has the sign of eQVzz, for the excited level's tabulated quadrupole moment Q of −132 mb (Stone, IAEA, INDC(NDS)-0833, 2021). A site's number counts its element's sites in the structure's order.", "The isomer shift is against CaSnO₃ or SnO₂, from the density at the nucleus by a straight line that is fitted to the measured shifts of 27 sites. How well it ranks similar crystals hasn't been tested.", "Spin–orbit coupling is left out, which can move the gradients at and beside Sn. In our tests it moved some heavy elements' by next to nothing, and Bi's in Bi₂Se₃ by over half.", "The remaining notes are on the crystal's structure and ground state.", "r²SCAN puts the magnetic metals Cr, Fe and Co too low in energy beside many of their compounds, so one that has been made can seem unstable, most of all where that element is among its competing phases. r²SCAN puts grey tin, the reference for Sn, about 0.1 eV per atom too far below white tin, the metal (against the real difference in Mehl et al., arXiv:2010.07168). So a metal's formation energy can be about 0.1 eV too high for each Sn atom, as our fit to measured intermetallics also finds, with a wide scatter. That changes its energy above the hull only where elemental Sn is a competing phase."], "values": {"sites": {"Sn1": {"isomer_shift_mm_per_s": 2.15, "quadrupole_splitting_mm_per_s": 1.19, "Vzz_1e21_V_per_m2": -14.4, "asymmetry": 0, "Vzz_axis": "along ⟨100⟩"}, "Sn2": {"isomer_shift_mm_per_s": 2.0, "quadrupole_splitting_mm_per_s": -0.1, "Vzz_1e21_V_per_m2": 1.18, "asymmetry": 0, "Vzz_axis": "along ⟨111⟩ (towards a neighbouring Sn)"}}, "mean_isomer_shift_mm_per_s": 2.06}, "structure": {"cell": {"a": 9.167}, "sites": [["Co", "12e", 0.3466, 0, 0], ["Sn", "12d", 0.25, 0, 0.5], ["Sn", "16f", 0.1627, 0.1627, 0.1627]], "relaxed_in": "r²SCAN", "starting_structure": "a calculated one from the Alexandria database"}, "ground_state": {"method": "r²SCAN", "program": "dft", "energy_above_hull_meV_per_atom": 123, "magnetic_order": "none"}, "notes_on_the_results": {"notes": ["By Löwdin's projections, Sn1's valence shell holds 1.55 s and 2.58 p electrons, of which the p orbital along the axis of Vzz holds 0.97 electrons, and the two across it 0.80 each on average; Sn2's valence shell holds 1.41 s and 2.64 p electrons, of which the p orbital along the axis of Vzz holds 0.84 electrons, and the two across it 0.90 each on average. These counts move charge from anions to cations, so they compare only between sites with like neighbours, and to about 0.03 electron. In our tests an imbalance of under 0.2 electron followed the gradient poorly. In a few test crystals an s electron was worth about +3.6 mm/s of shift, and a p electron −0.4."]}, "run_times": {"this_property": ["r²SCAN single point with electric field gradients (20 atoms, 8×8×8 k-mesh): 12 s on 16 vCPUs (AMD EPYC).", "r²SCAN single point with electric field gradients (20 atoms, 7×7×7 k-mesh): 27 s on 4 vCPUs (AMD EPYC).", "r²SCAN single point (20 atoms, 7×7×7 k-mesh): 47 s on 4 vCPUs (AMD EPYC).", "Together these used 8.1 vCPU-minutes."]}}